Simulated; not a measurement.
{"material": "amorphous SiZrO₄ on GaSb", "family": "amorphous insulators on silicon, germanium and other cubic channels", "design": {"channel": "GaSb", "host": "Si", "guest": "Zr", "share": 0.5, "nitrogen": 0}, "what": "one periodic stack of amorphous SiZrO₄ and GaSb(001), with two interfaces", "formula": "Ga48Zr27O120Sb40Si27", "method": "A stack is periodic, with two abrupt interfaces on GaSb(001), and has no native oxide, interlayer, hydrogen or fixed charge. Both of the channel's faces end in Ga. The insulator has just enough extra anions to take the electrons of the faces' cut bonds. The insulator was melted and quenched between the faces by the learned potential PET-MAD, with every mass set to 25 u, under restraints that keep the channel whole, its back bonds free of anions, the anions apart and the film unpolarised. Then r²SCAN relaxed it for up to about eight steps at one k-point, with the channel's inner planes held, and lined up the two sides by the potentials at their atoms. The insulator's edges are medians over 6 cells of the glass alone, which PET-MAD quenched and r²SCAN relaxed. They are from PBE0 with 1/ε∞ of exact exchange, in one snapshot of PET-MAD's zero-point and 300 K vibrations. The channel's edges are HSE06's at r²SCAN's lattice, with the valence edge raised as spin–orbit coupling raises r²SCAN's. The code is our DFT code, but for the channel's lattice and spin–orbit shift and the glass's ε∞, which are VASP's.", "check_against_measurements": {"summary": "This method failed its check, against internal photoemission from one group on 12 channels and photoemission from seven groups on silicon. Between channels, a change in the insulator's conduction edge over the channel's valence edge was 0.68 eV off (root mean square), where 0.5 was allowed and predicting no change gives 0.70. A change of insulator was 0.69 eV off for electrons, against 0.64, and 0.87 for holes, against 0.92. Without silica, both were about twice as far off as predicting no change. Against internal photoemission, the conduction edges of insulators other than silica lay 0.5 eV too low on silicon, on average, and 0.5 eV too high on germanium. Barriers for holes were 0.7 eV too high on average, and Al₂O₃'s and HfO₂'s on silicon 0.9 to 2.3 eV too high. Nine of the alloy channels weren't compared, SiGe among them. The channel's gap, which the barrier for electrons subtracts, is unchecked, as are the density, the permittivity and the bonds.", "properties": {}}, "caveats": ["The potential feels no long-range field, and it sets where the ions near the interface end up, and so the interface's dipole. Melting eight pairs again in r²SCAN moved their mean barriers by up to 0.7 eV, and the standard errors leave that out.", "A stack has a gap if r²SCAN gives it over 0.3 eV at its one k-point. The others are averaged in, and the mean is unsound if they are the majority.", "By our own rule, a cell is partly crystallised if its cations' strongest Bragg peak is over half a perfect crystal's. Glassy ones have 0.15 to 0.4 of it, and some lie between.", "The hybrid's gaps of these glasses can miss those of real films by about 2 eV either way. Silica's is 9.9 eV against a measured 8.9 (Afanas'ev and Stesmans, 2000)."], "this_stack": {"electron_barrier_ev": 2.304, "hole_barrier_ev": 4.488, "r2scan_gap_at_one_k_point_ev": 1.019}, "mean_of_all_stacks": {"electron_barrier_ev": 2.404, "hole_barrier_ev": 4.388, "percent_with_a_gap": 100.0}, "partly_crystallised": false, "strongest_bragg_peak_of_the_cations": 0.214, "mean_atom_of_the_channel_faces": {"bonds_to_insulator_anions": 2.062, "bonds_to_insulator_cations": 0.062, "bonds_along_the_face": 0.0, "share_with_under_four_bonds": 0.0}, "largest_force_left_ev_angstrom": 0.031, "quench_ps": 13.8, "structure_from_learned_potential": {"lattice_angstrom": [[12.272, 0.0, 0.0], [0.0, 12.272, 0.0], [0.0, 0.0, 33.827]], "sites_fractional": [["Ga", 0.9889, 0.9977, 0.4552], ["Ga", 0.2605, 0.278, 0.4649], ["Ga", 0.0362, 0.5464, 0.4514], ["Ga", 0.2212, 0.7515, 0.46], ["Ga", 0.5249, 0.9933, 0.4343], ["Ga", 0.7198, 0.2349, 0.4497], ["Ga", 0.5167, 0.5228, 0.4644], ["Ga", 0.7315, 0.6959, 0.4681], ["Sb", 0.1369, 0.3858, 0.411], ["Sb", 0.3629, 0.1213, 0.405], ["Sb", 0.1136, 0.874, 0.4085], ["Sb", 0.3778, 0.639, 0.4165], ["Sb", 0.6113, 0.3837, 0.4104], ["Sb", 0.8735, 0.1309, 0.4075], ["Sb", 0.6579, 0.8526, 0.4061], ["Sb", 0.8706, 0.6256, 0.4096], ["Ga", 0.0065, 0.2569, 0.3645], ["Ga", 0.244, 0.9957, 0.362], ["Ga", 0.9919, 0.7493, 0.363], ["Ga", 0.2644, 0.5087, 0.3657], ["Ga", 0.4928, 0.2469, 0.3633], ["Ga", 0.7546, 0.9992, 0.3619], ["Ga", 0.5036, 0.7517, 0.3652], ["Ga", 0.7486, 0.4976, 0.3643], ["Sb", 0.125, 0.125, 0.3174], ["Sb", 0.375, 0.375, 0.3174], ["Sb", 0.125, 0.625, 0.3174], ["Sb", 0.375, 0.875, 0.3174], ["Sb", 0.625, 0.125, 0.3174], ["Sb", 0.875, 0.375, 0.3174], ["Sb", 0.625, 0.625, 0.3174], ["Sb", 0.875, 0.875, 0.3174], ["Ga", 0.0, 0.0, 0.2721], ["Ga", 0.25, 0.25, 0.2721], ["Ga", 0.0, 0.5, 0.2721], ["Ga", 0.25, 0.75, 0.2721], ["Ga", 0.5, 0.0, 0.2721], ["Ga", 0.75, 0.25, 0.2721], ["Ga", 0.5, 0.5, 0.2721], ["Ga", 0.75, 0.75, 0.2721], ["Sb", 0.125, 0.375, 0.2267], ["Sb", 0.375, 0.125, 0.2267], ["Sb", 0.125, 0.875, 0.2267], ["Sb", 0.375, 0.625, 0.2267], ["Sb", 0.625, 0.375, 0.2267], ["Sb", 0.875, 0.125, 0.2267], ["Sb", 0.625, 0.875, 0.2267], ["Sb", 0.875, 0.625, 0.2267], ["Ga", 0.0, 0.25, 0.1814], ["Ga", 0.25, 0.0, 0.1814], ["Ga", 0.0, 0.75, 0.1814], ["Ga", 0.25, 0.5, 0.1814], ["Ga", 0.5, 0.25, 0.1814], ["Ga", 0.75, 0.0, 0.1814], ["Ga", 0.5, 0.75, 0.1814], ["Ga", 0.75, 0.5, 0.1814], ["Sb", 0.125, 0.125, 0.136], ["Sb", 0.375, 0.375, 0.136], ["Sb", 0.125, 0.625, 0.136], ["Sb", 0.375, 0.875, 0.136], ["Sb", 0.625, 0.125, 0.136], ["Sb", 0.875, 0.375, 0.136], ["Sb", 0.625, 0.625, 0.136], ["Sb", 0.875, 0.875, 0.136], ["Ga", 0.0017, 0.0012, 0.091], ["Ga", 0.2503, 0.2522, 0.0891], ["Ga", 0.9958, 0.5033, 0.0904], ["Ga", 0.2519, 0.7505, 0.0905], ["Ga", 0.5004, 0.9989, 0.0915], ["Ga", 0.7547, 0.2478, 0.0889], ["Ga", 0.496, 0.4997, 0.088], ["Ga", 0.7545, 0.7448, 0.0907], ["Sb", 0.1285, 0.3951, 0.0429], ["Sb", 0.3673, 0.1134, 0.0465], ["Sb", 0.1322, 0.8805, 0.0461], ["Sb", 0.3722, 0.6311, 0.0421], ["Sb", 0.6181, 0.3664, 0.0421], ["Sb", 0.8951, 0.1348, 0.0446], ["Sb", 0.6289, 0.8714, 0.0495], ["Sb", 0.8687, 0.6175, 0.0419], ["Ga", 0.9873, 0.3002, 0.9972], ["Ga", 0.2862, 0.9568, 0.9956], ["Ga", 0.0082, 0.7488, 0.005], ["Ga", 0.2098, 0.5564, 0.9957], ["Ga", 0.5216, 0.1989, 0.0039], ["Ga", 0.744, 0.0167, 0.0116], ["Ga", 0.5047, 0.7585, 0.0], ["Ga", 0.7022, 0.5215, 0.9976], ["O", 0.8569, 0.2863, 0.9673], ["O", 0.3314, 0.7055, 0.7677], ["Si", 0.1024, 0.9965, 0.5325], ["Si", 0.0174, 0.1126, 0.8762], ["O", 0.3875, 0.1059, 0.7488], ["Zr", 0.1149, 0.3393, 0.5693], ["O", 0.1526, 0.9543, 0.7232], ["Zr", 0.1933, 0.7123, 0.9231], ["O", 0.495, 0.4814, 0.8097], ["O", 0.6415, 0.134, 0.6932], ["O", 0.3848, 0.4201, 0.6608], ["O", 0.2838, 0.8654, 0.4896], ["Zr", 0.9009, 0.843, 0.5414], ["Zr", 0.3211, 0.4118, 0.9154], ["O", 0.9064, 0.7356, 0.6873], ["O", 0.4785, 0.7364, 0.8211], ["O", 0.0777, 0.0783, 0.4942], ["O", 0.1948, 0.7081, 0.8285], ["Si", 0.7483, 0.6822, 0.758], ["Si", 0.9336, 0.2735, 0.9277], ["O", 0.2536, 0.5492, 0.9418], ["Zr", 0.8042, 0.9462, 0.8396], ["Zr", 0.2355, 0.071, 0.7639], ["O", 0.42, 0.888, 0.9876], ["O", 0.6195, 0.6451, 0.9897], ["O", 0.4098, 0.2719, 0.4812], ["O", 0.7366, 0.6157, 0.5745], ["Zr", 0.3975, 0.8766, 0.9243], ["O", 0.7796, 0.9733, 0.7062], ["O", 0.6314, 0.599, 0.4907], ["O", 0.5381, 0.2186, 0.5325], ["O", 0.4524, 0.4381, 0.586], ["O", 0.8911, 0.2155, 0.7255], ["Si", 0.2613, 0.3783, 0.7544], ["O", 0.3538, 0.9943, 0.6161], ["Si", 0.361, 0.1589, 0.9319], ["O", 0.5264, 0.9751, 0.9131], ["Si", 0.1377, 0.0263, 0.6827], ["O", 0.8101, 0.1147, 0.6471], ["O", 0.4826, 0.5236, 0.7208], ["Si", 0.6971, 0.9456, 0.5935], ["O", 0.039, 0.5504, 0.7365], ["O", 0.4741, 0.4619, 0.5126], ["Zr", 0.7625, 0.2296, 0.8603], ["O", 0.6273, 0.9933, 0.7619], ["O", 0.3727, 0.3423, 0.7332], ["O", 0.6531, 0.8249, 0.5808], ["O", 0.2315, 0.6881, 0.6864], ["O", 0.1093, 0.6632, 0.9769], ["O", 0.6881, 0.5013, 0.9386], ["O", 0.8087, 0.275, 0.4962], ["O", 0.3425, 0.9385, 0.8655], ["Zr", 0.2606, 0.8192, 0.7289], ["O", 0.6316, 0.6646, 0.7841], ["Zr", 0.9053, 0.5639, 0.5876], ["O", 0.046, 0.3232, 0.9458], ["O", 0.3147, 0.0428, 0.9482], ["O", 0.4005, 0.0676, 0.4907], ["O", 0.3597, 0.1665, 0.567], ["O", 0.0956, 0.6468, 0.6366], ["O", 0.8356, 0.1799, 0.5709], ["O", 0.243, 0.8401, 0.9515], ["Si", 0.3945, 0.9308, 0.5004], ["O", 0.0954, 0.2096, 0.8624], ["O", 0.6657, 0.963, 0.6403], ["O", 0.6, 0.234, 0.6263], ["O", 0.8082, 0.776, 0.5024], ["O", 0.0216, 0.0818, 0.6709], ["Si", 0.8019, 0.6623, 0.6721], ["O", 0.4662, 0.4363, 0.9446], ["Zr", 0.6393, 0.6646, 0.9277], ["O", 0.1284, 0.642, 0.4754], ["O", 0.7627, 0.7624, 0.9323], ["O", 0.8865, 0.9071, 0.8998], ["O", 0.4104, 0.9449, 0.5476], ["Zr", 0.6659, 0.2154, 0.5741], ["Si", 0.7448, 0.9437, 0.7507], ["O", 0.2339, 0.3212, 0.5187], ["O", 0.7106, 0.7179, 0.6439], ["O", 0.3285, 0.7469, 0.8896], ["Si", 0.0047, 0.8784, 0.8764], ["O", 0.7362, 0.6341, 0.7136], ["O", 0.6502, 0.3699, 0.8541], ["O", 0.9699, 0.3317, 0.674], ["O", 0.4772, 0.056, 0.8243], ["Si", 0.6349, 0.2539, 0.6713], ["Si", 0.2261, 0.6717, 0.6377], ["O", 0.8453, 0.4203, 0.7319], ["O", 0.9561, 0.1426, 0.9175], ["O", 0.5515, 0.3257, 0.6969], ["O", 0.8772, 0.0012, 0.4949], ["Zr", 0.9142, 0.1427, 0.5206], ["O", 0.5064, 0.7528, 0.9407], ["Zr", 0.0494, 0.6647, 0.6943], ["Si", 0.3632, 0.0625, 0.8483], ["Zr", 0.9444, 0.1101, 0.6149], ["Zr", 0.3872, 0.3213, 0.5452], ["O", 0.7588, 0.9691, 0.9565], ["O", 0.6853, 0.8335, 0.8343], ["O", 0.0458, 0.4722, 0.5812], ["O", 0.2728, 0.7835, 0.6179], ["O", 0.7602, 0.2135, 0.8024], ["O", 0.3443, 0.8822, 0.6835], ["O", 0.8539, 0.4544, 0.5452], ["Si", 0.2927, 0.8995, 0.64], ["O", 0.2844, 0.5067, 0.7676], ["O", 0.0578, 0.8767, 0.5223], ["O", 0.8304, 0.0025, 0.782], ["Zr", 0.1226, 0.349, 0.8338], ["O", 0.2622, 0.0954, 0.8205], ["Si", 0.4891, 0.1671, 0.4919], ["O", 0.2969, 0.574, 0.619], ["O", 0.7249, 0.0639, 0.874], ["O", 0.6506, 0.0485, 0.5693], ["O", 0.5471, 0.6364, 0.594], ["Zr", 0.3249, 0.8012, 0.8282], ["Zr", 0.4551, 0.5919, 0.7718], ["O", 0.066, 0.7764, 0.8952], ["O", 0.8393, 0.6162, 0.7828], ["O", 0.4567, 0.3703, 0.8735], ["O", 0.88, 0.3186, 0.8867], ["Si", 0.4491, 0.4054, 0.7018], ["O", 0.495, 0.8906, 0.474], ["O", 0.9405, 0.7109, 0.5705], ["Zr", 0.5924, 0.5183, 0.5539], ["Zr", 0.9323, 0.483, 0.7748], ["O", 0.7499, 0.3175, 0.673], ["Si", 0.3516, 0.4556, 0.6167], ["O", 0.6676, 0.2349, 0.9132], ["Si", 0.3389, 0.0371, 0.5711], ["Zr", 0.5266, 0.1205, 0.7749], ["O", 0.0708, 0.5066, 0.8115], ["O", 0.2911, 0.2683, 0.9402], ["O", 0.05, 0.2281, 0.6043], ["O", 0.1685, 0.949, 0.6462], ["O", 0.7615, 0.8134, 0.7567], ["O", 0.6252, 0.6502, 0.8679], ["Si", 0.896, 0.38, 0.5101], ["O", 0.8612, 0.5655, 0.6469], ["O", 0.2141, 0.0162, 0.555], ["O", 0.9643, 0.3261, 0.7997], ["Si", 0.7229, 0.0436, 0.6716], ["O", 0.374, 0.1476, 0.8844], ["O", 0.5239, 0.2689, 0.8017], ["O", 0.2339, 0.3098, 0.7938], ["Si", 0.61, 0.7256, 0.8294], ["O", 0.0746, 0.1485, 0.7611], ["O", 0.8309, 0.9396, 0.5862], ["O", 0.936, 0.4506, 0.4737], ["O", 0.2848, 0.9087, 0.781], ["O", 0.9475, 0.8655, 0.8339], ["Si", 0.8367, 0.8669, 0.9427], ["O", 0.2693, 0.3696, 0.5941], ["O", 0.6377, 0.1082, 0.9903], ["O", 0.1601, 0.3588, 0.7248], ["Si", 0.5285, 0.3688, 0.8317], ["Zr", 0.6363, 0.0749, 0.929], ["O", 0.0053, 0.0456, 0.5622], ["O", 0.0737, 0.9922, 0.879], ["Zr", 0.1631, 0.6179, 0.7819], ["O", 0.917, 0.1058, 0.8429], ["O", 0.4856, 0.187, 0.9486], ["O", 0.2193, 0.4253, 0.8702], ["O", 0.1155, 0.7423, 0.7442], ["Si", 0.6599, 0.7025, 0.5995], ["O", 0.6579, 0.3785, 0.5649], ["Zr", 0.0685, 0.234, 0.7072], ["O", 0.9972, 0.2956, 0.5237], ["O", 0.594, 0.135, 0.4638], ["Zr", 0.91, 0.1718, 0.7832], ["Si", 0.8582, 0.3266, 0.699], ["O", 0.9315, 0.843, 0.9732], ["Zr", 0.5898, 0.3801, 0.9153], ["O", 0.2047, 0.1356, 0.6964]]}, "structure_after_r2scan": {"lattice_angstrom": [[12.272, 0.0, 0.0], [0.0, 12.272, 0.0], [0.0, 0.0, 33.827]], "sites_fractional": [["Ga", 0.9898, 0.9948, 0.4534], ["Ga", 0.2718, 0.2627, 0.4633], ["Ga", 0.0454, 0.5437, 0.452], ["Ga", 0.2301, 0.7508, 0.4599], ["Ga", 0.5332, 0.99, 0.4342], ["Ga", 0.7273, 0.2373, 0.449], ["Ga", 0.5243, 0.521, 0.463], ["Ga", 0.7433, 0.6895, 0.4653], ["Sb", 0.1457, 0.3825, 0.4132], ["Sb", 0.3664, 0.1142, 0.4059], ["Sb", 0.1144, 0.8693, 0.4089], ["Sb", 0.3841, 0.6385, 0.4166], ["Sb", 0.6158, 0.3829, 0.4098], ["Sb", 0.8775, 0.1315, 0.4072], ["Sb", 0.6641, 0.85, 0.4058], ["Sb", 0.8792, 0.6168, 0.4087], ["Ga", 0.011, 0.2609, 0.365], ["Ga", 0.2406, 0.993, 0.3619], ["Ga", 0.9914, 0.7482, 0.3625], ["Ga", 0.2659, 0.5087, 0.366], ["Ga", 0.4933, 0.2474, 0.3636], ["Ga", 0.7562, 0.0004, 0.3615], ["Ga", 0.5061, 0.7535, 0.3647], ["Ga", 0.7506, 0.4975, 0.3632], ["Sb", 0.125, 0.125, 0.3174], ["Sb", 0.375, 0.375, 0.3174], ["Sb", 0.125, 0.625, 0.3174], ["Sb", 0.375, 0.875, 0.3174], ["Sb", 0.625, 0.125, 0.3174], ["Sb", 0.875, 0.375, 0.3174], ["Sb", 0.625, 0.625, 0.3174], ["Sb", 0.875, 0.875, 0.3174], ["Ga", 0.0, 0.0, 0.2721], ["Ga", 0.25, 0.25, 0.2721], ["Ga", 0.0, 0.5, 0.2721], ["Ga", 0.25, 0.75, 0.2721], ["Ga", 0.5, 0.0, 0.2721], ["Ga", 0.75, 0.25, 0.2721], ["Ga", 0.5, 0.5, 0.2721], ["Ga", 0.75, 0.75, 0.2721], ["Sb", 0.125, 0.375, 0.2267], ["Sb", 0.375, 0.125, 0.2267], ["Sb", 0.125, 0.875, 0.2267], ["Sb", 0.375, 0.625, 0.2267], ["Sb", 0.625, 0.375, 0.2267], ["Sb", 0.875, 0.125, 0.2267], ["Sb", 0.625, 0.875, 0.2267], ["Sb", 0.875, 0.625, 0.2267], ["Ga", 0.0, 0.25, 0.1814], ["Ga", 0.25, 0.0, 0.1814], ["Ga", 0.0, 0.75, 0.1814], ["Ga", 0.25, 0.5, 0.1814], ["Ga", 0.5, 0.25, 0.1814], ["Ga", 0.75, 0.0, 0.1814], ["Ga", 0.5, 0.75, 0.1814], ["Ga", 0.75, 0.5, 0.1814], ["Sb", 0.125, 0.125, 0.136], ["Sb", 0.375, 0.375, 0.136], ["Sb", 0.125, 0.625, 0.136], ["Sb", 0.375, 0.875, 0.136], ["Sb", 0.625, 0.125, 0.136], ["Sb", 0.875, 0.375, 0.136], ["Sb", 0.625, 0.625, 0.136], ["Sb", 0.875, 0.875, 0.136], ["Ga", 0.0026, 1.0, 0.0904], ["Ga", 0.2447, 0.2562, 0.09], ["Ga", 0.9938, 0.5039, 0.0902], ["Ga", 0.2494, 0.7509, 0.0903], ["Ga", 0.5008, 0.9982, 0.0926], ["Ga", 0.7535, 0.2487, 0.0887], ["Ga", 0.4939, 0.4984, 0.0876], ["Ga", 0.7525, 0.7459, 0.0907], ["Sb", 0.1211, 0.3906, 0.0419], ["Sb", 0.3643, 0.1156, 0.0491], ["Sb", 0.1263, 0.8749, 0.0441], ["Sb", 0.3632, 0.6255, 0.0418], ["Sb", 0.6136, 0.3631, 0.041], ["Sb", 0.889, 0.1297, 0.0436], ["Sb", 0.6214, 0.8679, 0.0487], ["Sb", 0.8618, 0.6152, 0.0416], ["Ga", 0.9748, 0.2941, 0.998], ["Ga", 0.2853, 0.9634, 0.0006], ["Ga", 0.999, 0.743, 0.0034], ["Ga", 0.1986, 0.5506, 0.9954], ["Ga", 0.5124, 0.1971, 0.0038], ["Ga", 0.7345, 0.0145, 0.0114], ["Ga", 0.4924, 0.7533, 0.0003], ["Ga", 0.6942, 0.5208, 0.9976], ["O", 0.8401, 0.2899, 0.9691], ["O", 0.3153, 0.697, 0.7648], ["Si", 0.1099, 0.0038, 0.5305], ["Si", 0.9968, 0.1119, 0.8774], ["O", 0.3672, 0.0988, 0.75], ["Zr", 0.1244, 0.3316, 0.5677], ["O", 0.1371, 0.9479, 0.7209], ["Zr", 0.1766, 0.6966, 0.9206], ["O", 0.4814, 0.4762, 0.8093], ["O", 0.6339, 0.1307, 0.6873], ["O", 0.3787, 0.4286, 0.6588], ["O", 0.2941, 0.8654, 0.4889], ["Zr", 0.9047, 0.8405, 0.54], ["Zr", 0.3059, 0.3978, 0.9164], ["O", 0.9031, 0.7491, 0.6893], ["O", 0.4632, 0.73, 0.8182], ["O", 0.0834, 0.0756, 0.4897], ["O", 0.1771, 0.6993, 0.825], ["Si", 0.7374, 0.6835, 0.758], ["Si", 0.9136, 0.2747, 0.929], ["O", 0.2423, 0.5363, 0.9417], ["Zr", 0.7863, 0.9415, 0.8401], ["Zr", 0.2153, 0.0635, 0.7644], ["O", 0.4054, 0.8802, 0.9873], ["O", 0.611, 0.6439, 0.9893], ["O", 0.4213, 0.2704, 0.4802], ["O", 0.7556, 0.6056, 0.5769], ["Zr", 0.3764, 0.8629, 0.9246], ["O", 0.7713, 0.9779, 0.7064], ["O", 0.6402, 0.5965, 0.4902], ["O", 0.5495, 0.218, 0.5311], ["O", 0.4587, 0.4503, 0.5849], ["O", 0.8731, 0.2149, 0.726], ["Si", 0.2518, 0.3691, 0.7527], ["O", 0.3482, 0.99, 0.615], ["Si", 0.3425, 0.145, 0.9333], ["O", 0.5074, 0.9627, 0.9141], ["Si", 0.1261, 0.0261, 0.682], ["O", 0.8095, 0.1195, 0.645], ["O", 0.4763, 0.5158, 0.7209], ["Si", 0.7248, 0.9526, 0.5914], ["O", 0.0217, 0.5438, 0.7356], ["O", 0.4819, 0.4613, 0.5114], ["Zr", 0.7444, 0.2224, 0.8617], ["O", 0.6094, 0.9937, 0.7594], ["O", 0.3609, 0.3356, 0.7294], ["O", 0.7099, 0.8258, 0.5749], ["O", 0.2092, 0.6833, 0.6816], ["O", 0.0936, 0.6504, 0.9751], ["O", 0.6723, 0.4986, 0.9383], ["O", 0.8161, 0.2802, 0.4963], ["O", 0.3209, 0.9271, 0.8654], ["Zr", 0.2426, 0.8121, 0.727], ["O", 0.6207, 0.66, 0.7833], ["Zr", 0.9286, 0.5632, 0.5898], ["O", 0.0287, 0.3213, 0.9459], ["O", 0.2935, 0.0298, 0.9493], ["O", 0.4112, 0.0671, 0.4913], ["O", 0.3744, 0.1664, 0.568], ["O", 0.0812, 0.6365, 0.6304], ["O", 0.8462, 0.1879, 0.5689], ["O", 0.2295, 0.8165, 0.95], ["Si", 0.4043, 0.9304, 0.5006], ["O", 0.0759, 0.207, 0.8627], ["O", 0.6796, 0.9571, 0.6369], ["O", 0.5975, 0.2379, 0.6216], ["O", 0.8249, 0.7686, 0.4988], ["O", 0.0105, 0.0833, 0.6711], ["Si", 0.8032, 0.6711, 0.6732], ["O", 0.4513, 0.4171, 0.9464], ["Zr", 0.6237, 0.6609, 0.9274], ["O", 0.1349, 0.6431, 0.4752], ["O", 0.747, 0.7591, 0.9314], ["O", 0.8702, 0.9029, 0.8995], ["O", 0.4197, 0.9442, 0.5481], ["Zr", 0.6768, 0.2208, 0.5717], ["Si", 0.729, 0.9458, 0.7499], ["O", 0.2457, 0.3095, 0.5175], ["O", 0.7172, 0.7196, 0.6419], ["O", 0.3126, 0.733, 0.8866], ["Si", 0.9892, 0.8764, 0.8764], ["O", 0.7316, 0.6389, 0.7128], ["O", 0.6329, 0.3638, 0.8542], ["O", 0.9562, 0.3356, 0.6765], ["O", 0.4557, 0.0455, 0.8249], ["Si", 0.6257, 0.252, 0.6675], ["Si", 0.2107, 0.6691, 0.6329], ["O", 0.8259, 0.4192, 0.7337], ["O", 0.9342, 0.1431, 0.9183], ["O", 0.5382, 0.319, 0.6929], ["O", 0.885, 0.9968, 0.4962], ["Zr", 0.9205, 0.145, 0.5174], ["O", 0.4866, 0.7411, 0.9406], ["Zr", 0.0318, 0.6515, 0.6898], ["Si", 0.3414, 0.0516, 0.8492], ["Zr", 0.9469, 0.1144, 0.6123], ["Zr", 0.3983, 0.3212, 0.5438], ["O", 0.7439, 0.9643, 0.9565], ["O", 0.6679, 0.8285, 0.8337], ["O", 0.0656, 0.4701, 0.5783], ["O", 0.2511, 0.7851, 0.6145], ["O", 0.743, 0.2122, 0.8036], ["O", 0.3256, 0.8742, 0.6812], ["O", 0.8706, 0.4457, 0.5511], ["Si", 0.2784, 0.8987, 0.6374], ["O", 0.2749, 0.4971, 0.7663], ["O", 0.0623, 0.8825, 0.5264], ["O", 0.8101, 0.0025, 0.783], ["Zr", 0.1124, 0.3402, 0.8317], ["O", 0.2409, 0.086, 0.8214], ["Si", 0.5001, 0.1657, 0.4908], ["O", 0.2908, 0.5771, 0.6152], ["O", 0.7046, 0.0569, 0.8743], ["O", 0.6715, 0.0497, 0.5665], ["O", 0.5645, 0.6592, 0.5852], ["Zr", 0.3073, 0.7919, 0.8273], ["Zr", 0.4418, 0.5855, 0.7711], ["O", 0.0519, 0.7738, 0.8936], ["O", 0.8292, 0.6192, 0.783], ["O", 0.4403, 0.3676, 0.8741], ["O", 0.8563, 0.3174, 0.8882], ["Si", 0.4397, 0.4019, 0.6996], ["O", 0.5064, 0.8906, 0.475], ["O", 0.9482, 0.7092, 0.5691], ["Zr", 0.5999, 0.5235, 0.5513], ["Zr", 0.9173, 0.4811, 0.7756], ["O", 0.7381, 0.3196, 0.6723], ["Si", 0.3532, 0.4614, 0.6137], ["O", 0.6463, 0.2278, 0.9137], ["Si", 0.3468, 0.0381, 0.5701], ["Zr", 0.5049, 0.1142, 0.7765], ["O", 0.0619, 0.4968, 0.8095], ["O", 0.2746, 0.2554, 0.9421], ["O", 0.0558, 0.2353, 0.6078], ["O", 0.1584, 0.958, 0.6431], ["O", 0.7442, 0.8153, 0.7562], ["O", 0.6078, 0.6443, 0.867], ["Si", 0.9051, 0.3823, 0.5122], ["O", 0.8801, 0.576, 0.6528], ["O", 0.2257, 0.0238, 0.5502], ["O", 0.9493, 0.3217, 0.7996], ["Si", 0.724, 0.045, 0.669], ["O", 0.3534, 0.1353, 0.8856], ["O", 0.5022, 0.2621, 0.8032], ["O", 0.226, 0.2987, 0.7919], ["Si", 0.5941, 0.7194, 0.8284], ["O", 0.0555, 0.1435, 0.7615], ["O", 0.8601, 0.9587, 0.5877], ["O", 0.938, 0.4631, 0.4777], ["O", 0.2642, 0.9, 0.7798], ["O", 0.9321, 0.8672, 0.8335], ["Si", 0.8217, 0.8625, 0.9427], ["O", 0.2794, 0.3693, 0.591], ["O", 0.627, 0.105, 0.9904], ["O", 0.1471, 0.3542, 0.7245], ["Si", 0.5112, 0.3639, 0.8325], ["Zr", 0.615, 0.0657, 0.9298], ["O", 0.024, 0.0714, 0.5592], ["O", 0.0543, 0.9923, 0.8804], ["Zr", 0.1505, 0.6089, 0.7783], ["O", 0.8967, 0.1046, 0.8441], ["O", 0.4672, 0.167, 0.95], ["O", 0.2061, 0.4118, 0.8698], ["O", 0.1019, 0.7313, 0.7407], ["Si", 0.6841, 0.7054, 0.5953], ["O", 0.6643, 0.3819, 0.562], ["Zr", 0.0518, 0.2307, 0.7075], ["O", 0.0078, 0.2953, 0.5216], ["O", 0.6033, 0.1337, 0.4622], ["Zr", 0.8916, 0.1699, 0.7838], ["Si", 0.8426, 0.3274, 0.7003], ["O", 0.9179, 0.8374, 0.9725], ["Zr", 0.5774, 0.3766, 0.9156], ["O", 0.1915, 0.133, 0.6986]]}, "definitions": "The barrier for holes is the channel's valence edge less the insulator's, and that for electrons is the insulator's conduction edge less the channel's. By our own rule, the glass's valence edge passes over one filled level for every 20 anions, which in oxides usually puts it 0.2 to 0.7 eV under the highest, and with nitrogen can put it further. Its conduction edge passes over up to as many empty levels that are spread over fewer than ten atoms.", "run_times": ["r²SCAN and HSE06 on the channel's crystal in our DFT code (8 atoms): 64 s on 16 vCPUs (AMD EPYC).", "melt, quench and vibrations of the glass with PET-MAD, 6 runs (108 atoms): 3,154 to 3,234 s each on 4 vCPUs (AMD EPYC).", "r²SCAN relaxation of the glass in our DFT code, 6 runs (108 atoms): 109 to 678 s each on 16 vCPUs (AMD EPYC, Intel Xeon).", "levels of the glass in our DFT code, once with HSE06 and twice with dielectric-dependent PBE0, 6 runs (108 atoms): 219 to 726 s each on 16 vCPUs (AMD EPYC, Intel Xeon).", "melt and quench of the insulator on the channel with PET-MAD, 10 runs (262 atoms): 1,162 to 1,742 s each on 16 vCPUs (AMD EPYC).", "r²SCAN relaxation of the stack in our DFT code, 10 runs (262 atoms): 346 to 1,189 s each on 16 vCPUs (AMD EPYC, Intel Xeon)."]}